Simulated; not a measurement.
{"formula": "Rb6AgF8", "space_group": "P-1", "property": "relaxed structure and formation energy", "method": {"name": "r²SCAN", "program": "dft", "known_error": "On oxides and halides in our tests, it missed measured formation enthalpies by 0.07 eV per atom and volumes by 1% on average. Its competing phases and elements may have used any of our builds. Put on one zero, their energies agreed within 0.13 meV per atom in nine of ten, but about one magnetic run in fifty ended in another state."}, "notes": ["A learned potential took the relaxation's first steps, and DFT finished it. No distortion of lower symmetry was looked for, except any that an order of spins or orbitals brings, so the crystal may be unstable against one.", "The hull is built from a list of measured and predicted phases of these elements, in the same method. Most of those were relaxed by a learned potential and then loosely by DFT, which in a few left the potential's cell as it was.", "In our tests the cohesive energies of 22 transition metals missed by 0.4 eV per atom on average, and a compound carries its elements' errors in proportion.", "A label such as Rb1 counts that element's sites, in the structure's order.", "The formation energy is relative to bcc Rb, fcc Ag and F₂ molecules.", "Our list of phases has no other structure of this formula, so none was compared.", "r²SCAN can choose the wrong magnetic order, or give one to a crystal that really has none."], "caution": "Some of these results are doubtful; see the notes after them.", "structure": {"cell": {"a": 7.052, "b": 7.129, "c": 7.328, "alpha": 69.04, "beta": 67.42, "gamma": 69.29}, "sites": [["Rb", "2i", 0.067, 0.4881, 0.6926], ["Rb", "2i", 0.291, 0.9423, 0.5153], ["Rb", "2i", 0.4864, 0.7007, 0.0686], ["Ag", "1a", 0, 0, 0], ["F", "2i", 0.0989, 0.8178, 0.3348], ["F", "2i", 0.1418, 0.7112, 0.9186], ["F", "2i", 0.2958, 0.0847, 0.8483], ["F", "2i", 0.3514, 0.3395, 0.3342]], "relaxed_in": "r²SCAN", "before_relaxation": {"source": "a calculated one from the Alexandria database", "space_group": "R-3", "cell": {"a": 8.241, "c": 16.544}, "sites": [["Rb", "18f", 0.0216, 0.4011, 0.9165], ["Ag", "3a", 0, 0, 0], ["F", "6c", 0, 0, 0.3404], ["F", "18f", 0.0111, 0.2356, 0.0798]]}}, "values": {"formation_energy_eV_per_atom": -2.556, "energy_above_hull_meV_per_atom": 47, "cohesive_energy_eV_per_atom": 3.51, "band_gap_eV": 1.2, "gap_is_direct": true, "least_direct_gap_eV": 1.2, "density_g_per_cm3": 4.17, "volume_Å3_per_atom": 20.5, "magnetic_order": "ferromagnetic", "kind_of_order_is_decided_in_this_method": false, "net_moment_μB_per_formula_unit": 1.0, "dimensions_of_bonding": 3, "is_polar": false, "nearest_neighbours_Å": {"Ag–F": 2.13, "Rb–F": 2.72}, "neighbours": {"Rb1 and Rb2": "7 F at 2.72 to 3.10 Å", "Rb3": "7 F at 2.73 to 3.17 Å", "Ag": "6 F (2 at 2.13, 2 at 2.14 and 2 at 2.57 Å) [AgF₆ octahedron, uneven bonds]", "F1": "1 Ag at 2.57 Å and 5 Rb at 2.72 to 2.91 Å", "F2 and F3": "1 Ag at 2.13 to 2.14 Å and 5 Rb at 2.77 to 3.17 Å", "F4": "6 Rb at 2.77 to 2.93 Å"}, "shortest_distances_of_other_pairs_Å": {"Rb–Rb": 3.24, "Rb–Ag": 3.44}, "lowest_mixture_of_other_formulas": [{"formula": "RbF", "space_group": "Fm-3m", "share_of_atoms": 0.667, "formation_energy_eV_per_atom": -2.87, "structure_is_from": "the Materials Project"}, {"formula": "RbAgF3", "space_group": "I4/mcm", "share_of_atoms": 0.333, "formation_energy_eV_per_atom": -2.067, "structure_is_from": "the Materials Project"}], "energy_above_that_mixture_meV_per_atom": 47}, "notes_on_the_results": {"notes": ["The crystal's relaxation began in space group R-3 with 15 atoms in the primitive cell, and didn't keep that symmetry.", "The magnetic order is undecided, since the lowest states are too close to rank with confidence. The spins lie 7.1 Å or more apart and hardly couple, so they would be paramagnetic at all but the lowest temperatures.", "The starting structure's symmetry leaves electrons in a partly filled degenerate level, so strains that split it were tried too, and led to this state.", "The band gap is direct, at a point near k = (0.33, −0.2, 0.15). Both edges of the gap belong to the minority spin. The valence bands are as high at the zone-boundary point k = (0.5, 0.5, 0), to within 0.01 eV. The conduction bands are as low at the zone-boundary point k = (0.5, 0, 0), to within 0.01 eV. Here k is in the reciprocal axes of the conventional cell.", "Without a U, the gap in r²SCAN of a compound with moments on an open d shell can be several times too narrow."]}, "run_times": {"relaxation_and_ground_state": ["The learned potential PET-MAD, first guess at the structure, which DFT may not use (15 atoms): 14 s on 4 vCPUs (AMD EPYC).", "r²SCAN single point, 4 runs (15 atoms): from 12 s (50 k-points, spin-polarised) to 19 s (80 k-points, spin-polarised, light settings) on 4 vCPUs (Intel Xeon), summing to 61 s.", "r²SCAN single point, 16 runs (spin-polarised): from 5 s (15 atoms, 60 k-points, light settings) to 41 s (30 atoms, 80 k-points) on 16 vCPUs, summing to 5.2 min.", "r²SCAN relaxation, 2 runs (15 atoms, spin-polarised): 22 s (162 k-points, 4 steps) and 53 s (4×4×4 k-mesh, 14 steps) on 16 vCPUs (Intel Xeon).", "r²SCAN single point with band energies, 2 runs (15 atoms, 150 k-points, spin-polarised): 35 s (bands at 53 k-points) and 61 s (bands at 156 k-points) on 16 vCPUs (Intel Xeon).", "Together these used 2.2 vCPU-hours."]}}